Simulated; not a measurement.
{"formula": "LiFeSi2O6", "space_group": "P2_1/c", "property": "a calculation that gave no result", "of": {"calculation": "magnetocrystalline anisotropy", "settings": {"functional": "r2SCAN", "self-consistent": false}}, "method": {"name": "magnetocrystalline anisotropy, for the crystal as relaxed in r²SCAN+U (U = 2.5 eV on Fe)", "program": "dft"}, "notes": ["The remaining notes are on the crystal's structure and ground state.", "In our tests on oxides, the gap in r²SCAN with a U missed measured ones by 0.5 eV on average, and was about as often too wide as too narrow.", "r²SCAN+U can choose the wrong magnetic order, or give one to a crystal that really has none."], "structure": {"cell": {"a": 9.27, "b": 8.715, "c": 5.267, "beta": 102.19}, "sites": [["Li", "4e", 0.249, 0.002, 0.0143], ["Fe", "4e", 0.2502, 0.6467, 0.016], ["Si", "4e", 0.0484, 0.1612, 0.2684], ["Si", "4e", 0.4508, 0.1617, 0.7029], ["O", "4e", 0.1087, 0.2336, 0.0245], ["O", "4e", 0.1167, 0.5081, 0.8016], ["O", "4e", 0.1321, 0.6666, 0.2975], ["O", "4e", 0.3682, 0.6647, 0.733], ["O", "4e", 0.3762, 0.5014, 0.2348], ["O", "4e", 0.3957, 0.2206, 0.4042]], "relaxed_in": "r²SCAN+U (U = 2.5 eV on Fe)", "starting_structure": "a measured one from the Crystallography Open Database"}, "ground_state": {"method": "r²SCAN+U", "program": "dft", "energy_above_hull_meV_per_atom": 0, "magnetic_order": "antiferromagnetic"}, "notes_on_the_results": {"notes": ["The anisotropy is not settled, since the spins' response to spin–orbit coupling comes out unstable. An unstable response may be the method's fault, or the calculated collinear order may be no minimum."]}, "run_times": {"this_calculation": ["r²SCAN single point with force-theorem magnetic anisotropy, stopped by an error, 3 runs (40 atoms, 36 k-points, spin-polarised): 2.6 to 4.5 min each on 16 vCPUs, summing to 9.6 min."]}}